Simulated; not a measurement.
{"formula": "GaVO4", "space_group": "Cmcm", "property": "point defect", "of": {"defect": "Mo on V's site"}, "method": {"name": "HSE06 supercell at one k-point, with the atoms held where r²SCAN left them after a search in PBEsol, and corrected for its size", "program": "VASP 6.6.1, with our DFT code for the band gap and the permittivities, and pydefect 0.10.1 for the correction", "known_error": "Twenty donors' levels were 0.13 eV from measured ones on average, but the eight deeper than 0.1 eV were 0.3 off and the worst 1.2."}, "notes": ["Charges from +1 to −1 were calculated, in a supercell of 96 atoms whose images lie 11.2 Å apart. There, at one mean-value k-point, away from Γ, VASP relaxed eight defect structures with PBEsol, and then, with r²SCAN, the best at each charge that the defect held. A relaxation stops, often at its first step in the second functional, once it is predicted to gain under 4 meV more in the first or 8 meV in the second, and that gain is counted. One that runs out of steps may have up to 50 meV left. The size correction (after Kumagai and Oba) uses a static permittivity of 8.9 to 12.8 by axis.", "Only the nearest neighbours are listed, so longer bonds may be left out.", "In such a compound of V, HSE06's gap may be too wide as well as too narrow, and the levels' depths err with it.", "The remaining notes are on the crystal's structure and ground state.", "In our tests on thirteen oxides of pentavalent V, the gap in r²SCAN was from 13% narrower than the measured one to 30% wider, and more often wider."], "caution": "Some of these results are doubtful; see the notes after them.", "values": {"host_band_gap_eV": 4.76, "stable_charges": [1, 0], "further_charges_may_be_stable": true, "transition_levels": [{"charges": "+1/0", "above_valence_band_eV": 3.85, "below_conduction_band_eV": 0.91}]}, "structure": {"cell": {"a": 5.576, "b": 8.194, "c": 6.017}, "sites": [["Ga", "4a", 0, 0, 0], ["V", "4c", 0, 0.3579, 0.25], ["O", "8f", 0, 0.238, 0.0297], ["O", "8g", 0.2338, 0.9794, 0.25]], "relaxed_in": "r²SCAN", "starting_structure": "a calculated one from the Alexandria database"}, "ground_state": {"method": "r²SCAN", "program": "our DFT code", "energy_above_hull_meV_per_atom": 0, "magnetic_order": "none"}, "notes_on_the_results": {"notes": ["VASP then ran HSE06 on two of the defect's structures and on the perfect cell, with the atoms held. Those are the states that were stable in r²SCAN or might become so, and the hybrid hasn't tested any other charge. The valence-band top is the perfect cell's highest level, moved by r²SCAN's step from its k-point to the true top, and the gap of 4.8 eV is HSE06's by our DFT code.", "As the Fermi level rises through the gap, the defect's charge goes from +1 to 0. (+1/0) lies 3.85 eV above the valence-band top and 0.91 eV below the conduction-band bottom. No negative state was found to be stable in the gap (but no starting structure put a second electron into the first one's distortion).", "Counting from the valence-band top, the study from r²SCAN's energies, in the same gap, has (+1/0) at 3.56 eV. That study's energy at a charge of 0 isn't plain r²SCAN's, whose self-interaction tends to spread a carrier. The trapped electron's energy is taken from its orbital, as calculated in the same structure without that carrier. Not all of that study's levels are settled.", "At a charge of +1, it has 4 O at 1.71 to 1.81 Å, where V had 4 O at 1.65 to 1.79 Å. At a charge of 0, with one unpaired electron and 82% of the atoms' spin on one Mo, it has 4 O at 1.75 to 1.89 Å, where V had 4 O at 1.65 to 1.79 Å.", "With self-interaction taken out, the study in r²SCAN traps an electron 1.20 eV from the conduction-band bottom, at a charge of 0. Methods can differ by half an eV or more on such a carrier, even on one structure.", "Where Mo has a partly filled d or f shell, its levels are less sure, since its structures and spins are r²SCAN's, and a hybrid too can misplace such a shell. At a charge of −1 the extra electrons spread widely from each of the search's usual starting structures that settled in PBEsol, whose conduction band lies too low. So four distorted starting structures were relaxed again at a k-point where that band lies 0.11 eV higher. None gave a settled structure with those electrons localised in the gap. A DX centre isn't ruled out."]}, "run_times": {"this_property": ["Our DFT code, r²SCAN single point (12 atoms, 60 k-points): 12 s on 4 vCPUs (Intel Xeon).", "Our DFT code, HSE06 single point with band energies (12 atoms, 45 k-points, bands at 3 k-points): 28 s on 16 vCPUs (AMD EPYC).", "Our DFT code, r²SCAN single point with band energies (12 atoms, 180 k-points, bands at 4 k-points): 15 s on 4 vCPUs (Intel Xeon).", "Our DFT code, r²SCAN DFPT Γ-point phonons, permittivity and Born charges with their ground state (12 atoms, 60 k-points, further k-points of its own for the field's response): 12 s on 16 vCPUs (AMD EPYC).", "pydefect, finite-size charge corrections, 13 runs: 2 to 5 s each on 4 vCPUs, summing to 34 s.", "Its runs, timed or not, include those on the perfect crystal, and the semilocal search for the defect's structures."]}}